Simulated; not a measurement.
{"formula": "CaAlGe", "space_group": "P-6m2", "property": "plasma frequency and Fermi velocity", "method": {"name": "r²SCAN", "program": "The DFT code and BoltzTraP2 26.3.1", "known_error": "In our tests on 28 metals, its plasma frequencies missed the measured ones by 13% in the median and were mostly too high, most of all in the magnets Fe and FeSn, at 1.7 and 2.6 times the measured."}, "notes": ["BoltzTraP2 interpolated the bands from 240 irreducible k-points. The sums over the Fermi surface are at 300 K, without spin–orbit coupling. The plasma frequency is Drude's, unscreened. All electrons are taken to have one mean free path λ, which isn't calculated. Correlations that make electrons heavier are left out."], "caution": "The crystal's structure or ground state is in some doubt; see the notes after the results.", "structure": {"cell": {"a": 4.231, "c": 4.417}, "sites": [["Ca", "1a", 0, 0, 0], ["Al", "1d", "1/3", "2/3", 0.5], ["Ge", "1f", "2/3", "1/3", 0.5]], "relaxed_in": "r²SCAN", "starting_structure": "a calculated one from the Alexandria database"}, "values": {"plasma_frequency_eV": 4.42, "rms_fermi_velocity_1e5_m_per_s": 7.17, "resistivity_times_mean_free_path_1e-16_ohm_m2": 18.6, "lowest_plasma_frequency_eV": 3.69, "highest_plasma_frequency_eV": 4.74, "resistivity_times_mean_free_path_along_best_axis_1e-16_ohm_m2": 16.4, "resistivity_times_mean_free_path_along_worst_axis_1e-16_ohm_m2": 25.3}, "ground_state": {"method": "r²SCAN", "program": "dft", "energy_above_hull_meV_per_atom": 42, "magnetic_order": "none"}, "notes_on_the_results": {"notes": ["The plasma frequency is 4.74 eV in the ab plane and 3.69 along c, with a root mean square of 4.42. On their own k-mesh, these sums have 0.33 states per eV and atom at the Fermi level.", "The resistivity times λ is 16.4 × 10⁻¹⁶ Ω m² in the ab plane and 25.3 along c, with a harmonic mean of 18.6.", "The remaining notes are on the crystal's structure and ground state.", "Another structure of this formula, one built by analogy with a form of CaGaGe, in space group P6_3/mmc, lies 24 meV per atom below the crystal."]}, "run_times": {"this_property": ["r²SCAN single point with band energies, 3 runs (3 atoms, 9×9×9 k-mesh): from 12 s (bands at 96 k-points) to 12 s (bands at 320 k-points) on 4 vCPUs (Intel Xeon), summing to 36 s.", "BoltzTraP2, band interpolation and Boltzmann transport, 2 runs (3 atoms, 2 bands): 5 s (240 irreducible k-points) and 6 s (96 irreducible k-points) on 4 vCPUs (AMD EPYC).", "Together these used 3.1 vCPU-minutes."]}}